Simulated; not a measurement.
{"formula": "K3CaHP2O8", "space_group": "C2/m", "property": "relaxed structure and formation energy", "method": {"name": "r²SCAN", "program": "dft", "known_error": "On oxides and halides in our tests, it missed measured formation enthalpies by 0.07 eV per atom and volumes by 1% on average. Its competing phases and elements may have used any of our builds. Put on one zero, their energies agreed within 0.13 meV per atom in nine of ten, but about one magnetic run in fifty ended in another state."}, "notes": ["The hull is built from a list of measured and predicted phases of these elements, in the same method. Most of those were relaxed by a learned potential and then loosely by DFT, which in a few left the potential's cell as it was.", "A label such as K1 counts that element's sites, in the structure's order.", "The formation energy is relative to bcc K, fcc Ca, H₂ molecules, black P (measured enthalpies usually start from red P or else from white P, which lies higher) and O₂ molecules.", "Our list of phases has no other structure of this formula, so none was compared.", "The gap in r²SCAN is typically 20 to 30% too narrow, by our tests."], "caution": "Some of these results are doubtful; see the notes after them.", "structure": {"cell": {"a": 9.881, "b": 5.725, "c": 7.398, "beta": 94.57}, "sites": [["K", "2a", 0, 0, 0], ["K", "4i", 0.331, 0, 0.3125], ["Ca", "2c", 0, 0, 0.5], ["H", "2b", 0, 0.5, 0], ["P", "4i", 0.3396, 0, 0.7529], ["O", "4i", 0.1847, 0, 0.7204], ["O", "4i", 0.3789, 0, 0.9627], ["O", "8j", 0.099, 0.2801, 0.3281]], "relaxed_in": "r²SCAN", "before_relaxation": {"source": "a calculated one from the Materials Project", "space_group": "C2/m", "cell": {"a": 9.983, "b": 5.812, "c": 7.522, "beta": 94.63}, "sites": [["K", "2a", 0, 0, 0], ["K", "4i", 0.3303, 0, 0.3095], ["Ca", "2c", 0, 0, 0.5], ["H", "2b", 0, 0.5, 0], ["P", "4i", 0.3402, 0, 0.7514], ["O", "4i", 0.1852, 0, 0.7191], ["O", "4i", 0.3792, 0, 0.9598], ["O", "8j", 0.0987, 0.2809, 0.3283]]}}, "values": {"formation_energy_eV_per_atom": -2.55, "energy_above_hull_meV_per_atom": 0, "cohesive_energy_eV_per_atom": 4.98, "band_gap_eV": 5.85, "gap_is_direct": true, "least_direct_gap_eV": 5.85, "density_g_per_cm3": 2.77, "volume_Å3_per_atom": 13.91, "magnetic_order": "none", "dimensions_of_bonding": 3, "is_polar": false, "nearest_neighbours_Å": {"H–O": 1.21, "P–O": 1.53, "Ca–O": 2.31, "K–O": 2.67}, "neighbours": {"K1": "10 O (2 at 2.87, 4 at 3.01 and 4 at 3.11 Å)", "K2": "9 O at 2.67 to 2.97 Å [1 more O at 3.45 Å]", "Ca": "6 O (4 at 2.31 and 2 at 2.35 Å) [CaO₆ octahedron]", "H": "2 O at 1.21 Å (180° apart)", "P": "4 O (1 at 1.53, 2 at 1.54 and 1 at 1.57 Å)", "O1": "1 P at 1.53 Å, 1 Ca at 2.35 Å and 3 K (1 at 2.87 and 2 at 2.88 Å)", "O2": "1 H at 1.21 Å, 1 P at 1.57 Å and 3 K (1 at 2.67 and 2 at 3.11 Å)", "O3": "1 P at 1.54 Å, 1 Ca at 2.31 Å and 4 K at 2.81 to 3.01 Å"}, "shortest_distances_of_other_pairs_Å": {"K–P": 3.25, "K–Ca": 3.54, "K–K": 3.85}, "lowest_mixture_of_other_formulas": [{"formula": "K2HPO4", "space_group": "Pna2_1", "share_of_atoms": 0.533, "formation_energy_eV_per_atom": -2.211}, {"formula": "KCaPO4", "space_group": "Pnma", "share_of_atoms": 0.467, "formation_energy_eV_per_atom": -2.878, "structure_is_by_analogy": true}], "energy_above_that_mixture_meV_per_atom": -28}, "notes_on_the_results": {"notes": ["A learned potential took the relaxation's first steps, and DFT finished it. Its relaxation looked for no distortion of lower symmetry, except any that an order of spins or orbitals brings. A separate calculation of its harmonic phonons, in the same method, gave an imaginary mode. That may mean that the crystal would distort at 0 K. These values are for the structure as given.", "Through its 6 O, Ca shares corners with 6 P. Through its 4 O, P shares corners with 3 Ca. That count leaves out K.", "The relaxed crystal is itself among the listed phases, one from the Materials Project, and the Materials Project or the COD lists a sample in its space group.", "No moments survive from a start with parallel spins.", "The band gap is direct, at Γ."]}, "run_times": {"relaxation_and_ground_state": ["r²SCAN single point (15 atoms, 48 k-points, spin-polarised): 15 s on 4 vCPUs (AMD EPYC).", "r²SCAN single point (15 atoms, 192 k-points): 9 s on 16 vCPUs (AMD EPYC).", "r²SCAN relaxation (15 atoms, 48 k-points, 5 steps): 5 s on 16 vCPUs (Intel Xeon).", "r²SCAN single point with band energies (15 atoms, 48 k-points, bands at 87 k-points): 8 s on 16 vCPUs (AMD EPYC).", "r²SCAN single point with band energies (15 atoms, 48 k-points, bands at 5 k-points): 9 s on 4 vCPUs (AMD EPYC).", "Together these used 7.5 vCPU-minutes."]}}